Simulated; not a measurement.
{"formula": "Ni2RhZn", "space_group": "I4/mmm", "property": "magnetocrystalline anisotropy and orbital moments", "method": {"name": "r²SCAN with spin–orbit coupling, in the projected form, by second variation, summed by tetrahedra", "program": "dft", "known_error": "On 20 ferromagnetic metals in our tests, given their measured structures and orders, it had the measured easy direction for 16 and the anisotropy constant within a factor of two for 10, but another order can reverse its sign. r²SCAN has no unique form for spins that can tilt. On 60 random magnets with small cells, in the DFT code but with smearing, older PAW data and coarser k-meshes, the spin–orbit part in its multicollinear form, which we trust less, differed from the projected form's by a median of 21%, and had the other sign for 6. In the projected form, second variation came within 10% of self-consistent runs for 56 of the 58 of those that had both."}, "notes": ["The anisotropy is for 0 K, and includes the dipolar energy. We haven't tested the orbital moments against measurements.", "The remaining notes are on the crystal's structure and ground state.", "r²SCAN can give a metal moments that are too large, or that the real one lacks, and can choose the wrong order."], "values": {"anisotropy_constant_MJ_per_m3": -3.72, "anisotropy_energy_meV_per_magnetic_atom": -0.37, "easy_plane_at_right_angles_to": "c", "direction_is_clear_of_the_k_point_error": true, "field_that_turns_it_out_of_the_plane_T": 26, "spin_magnetisation_T": 0.36, "orbital_moments_μB": {"spins along c": {"Ni": 0.042, "Rh": 0.02}, "spins along a": {"Ni": 0.031, "Rh": 0.042}}}, "structure": {"cell": {"a": 3.629, "c": 7.282}, "sites": [["Ni", "4d", 0, 0.5, 0.25], ["Rh", "2a", 0, 0, 0], ["Zn", "2b", 0, 0, 0.5]], "relaxed_in": "r²SCAN", "starting_structure": "a calculated one from the Alexandria database"}, "ground_state": {"method": "r²SCAN", "program": "dft", "energy_above_hull_meV_per_atom": 85, "magnetic_order": "ferromagnetic"}, "notes_on_the_results": {"notes": ["Spin–orbit coupling is added to the collinear state by second variation. In r²SCAN the spin moments within atomic spheres are Ni 0.60, Rh 0.43 μB. The magnetic atoms are taken to be those of Ni and Rh.", "The spins lie in the plane at right angles to c. Along c they cost 0.371 meV per magnetic atom more, so K = −3.72 MJ/m³, to within about 0.30 from the k-points and how they are summed.", "In meV per magnetic atom, the energy along a less that along c is made of −0.310 from spin–orbit coupling in second variation with smearing, −0.060 from removing the smearing and −0.001 from the dipolar fields between the atoms (without a sample's shape). Half the change in each element's spin–orbit energy is Ni −0.042, Rh −0.261, Zn −0.002. That splits what two elements cause together equally between them, and would add up to the first part if second order were exact.", "Orbital moments are means over a site's atoms, projected on orthogonalised (Löwdin) atomic orbitals, in second variation, and positive where parallel to the atom's spin.", "As a magnet it has no easy axis, and so no magnetic hardness.", "The dipolar part is summed over the spin density of the run without spin–orbit coupling. It leaves out each atom's field on itself, taking an atom to be all the points that lie nearest to it.", "In its projected form, r²SCAN sees the spin density only along the direction that is being tested, so a tilt of the spins away from that direction has no exchange field.", "The finest k-mesh has 23,328 points. The directions' energies are summed on it by tetrahedra, which have no smearing but converge more slowly with the k-mesh. The density, the spin and orbital moments and the elements' shares have a Gaussian smearing of 0.1 eV. The PAW data and the cutoff, of 528 eV, are the defaults of the DFT code."]}, "run_times": {"this_property": ["r²SCAN single point (4 atoms, 864 k-points, spin-polarised): 12 s on 4 vCPUs (Intel Xeon).", "NumPy and SciPy, dipolar sum over the spin density: 2 s on 4 vCPUs (Intel Xeon).", "r²SCAN single point with force-theorem magnetic anisotropy, continued from the converged state, 2 runs (4 atoms, 864 k-points, spin-polarised): 67 s (6,912-point k-mesh for the non-self-consistent bands) and 2.4 min (23,328-point k-mesh for the non-self-consistent bands) on 4 vCPUs (Intel Xeon).", "Together these used 15 vCPU-minutes."]}}